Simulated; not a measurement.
{"series": "Wet etching by H₂O₂, keeping its O–O bond, with 3 further water molecules: Si(OH)₃ bound to N", "what_changes": "the group that leaves", "about": "These values are gathered from the members' own records, and the series may have further members that aren't given here. A pair of members is compared in the methods that have both. The methods disagree on it if two put it in opposite orders, each by more than any stated margin, and it's otherwise too close to tell if one is within that margin. Signs are counted likewise. A percentage is null where the mean size is within the margin. Agreement between methods doesn't show that they're right.", "quantities": [{"quantity": "the free-energy barrier at 25 °C, in kJ/mol, as the largest rise from the separate reactants, their complex or an intermediate", "methods_and_checks": ["Each cluster is a free molecule, whose name gives the bond that breaks after a dash, or as atoms 1 and 2 of its SMILES, and one step's rate isn't a film's etch rate. The functionals' values are def2-TZVPD single points by PySCF 2.15.1, in SMD water unless another continuum is named, on B3LYP-D4's structures, which a learned potential proposed, and with B3LYP-D4's vibrations. Any CCSD(T) is Psi4 1.11's DLPNO, with MP2's correction to the basis limit and ωB97M-V's solvation. The separate reactants are the cluster alone, and the etchant with its waters, each at 1 mol/L but for water, which is pure. Every method's barrier is along the path whose top is the lowest found by ωB97M-V, though it may start from a minimum beside that path, and every method's highest free energy is on that same path, which needn't be the lowest by the other methods. These calculations missed their check against measurements. ωB97M-V's barriers are 13 kJ/mol (17%) off on average for molecules in water, and order 49 of 53 clearly different pairs rightly, but its differences are about as far off as the measured ones are large. Against films' etch rates it's 27 kJ/mol (30%) off for Si, Ge and their compounds, and 44 (54%) too low for metals' oxides. It orders only 24 of 35 clear pairs of films rightly, and wrongly makes nitride faster than silica in dilute HF, and Ge slower than Si in H₂O₂."], "members": [{"member": "Si(OH)₃–NHSiH₃", "note": "Associative.", "ωB97M-V": 90.4, "PBE0-D3(BJ)": 84.2, "r²SCAN-D4": 73.3, "LC-ωPBE-D3(BJ)": 89.3, "ωB97M-V in C-PCM": 94.4}, {"member": "Si(OH)₃–N(SiH₃)₂", "note": "Associative.", "ωB97M-V": 102.1, "PBE0-D3(BJ)": 97.2, "r²SCAN-D4": 84.8, "LC-ωPBE-D3(BJ)": 101.7, "ωB97M-V in C-PCM": 106.3}], "agreement": {"margin": 4.0, "all methods": {"on_each_member's_sign": {"agree": 2, "disagree": 0}, "on_each_pair's_order": {"agree": 1, "disagree": 0}}, "PBE0-D3(BJ) against ωB97M-V": {"on_each_member's_sign": {"agree": 2, "disagree": 0}, "on_each_pair's_order": {"agree": 1, "disagree": 0}, "mean_difference": -5.55, "mean_absolute_difference_as_percent_of_the_mean_size": 5.8, "mean_absolute_difference_in_changes_between_members_as_percent_of_their_mean_size": 11.1}, "r²SCAN-D4 against ωB97M-V": {"on_each_member's_sign": {"agree": 2, "disagree": 0}, "on_each_pair's_order": {"agree": 1, "disagree": 0}, "mean_difference": -17.2, "mean_absolute_difference_as_percent_of_the_mean_size": 17.9, "mean_absolute_difference_in_changes_between_members_as_percent_of_their_mean_size": 1.7}, "LC-ωPBE-D3(BJ) against ωB97M-V": {"on_each_member's_sign": {"agree": 2, "disagree": 0}, "on_each_pair's_order": {"agree": 1, "disagree": 0}, "mean_difference": -0.75, "mean_absolute_difference_as_percent_of_the_mean_size": 0.8, "mean_absolute_difference_in_changes_between_members_as_percent_of_their_mean_size": 6.0}, "ωB97M-V in C-PCM against ωB97M-V": {"on_each_member's_sign": {"agree": 2, "disagree": 0}, "on_each_pair's_order": {"agree": 1, "disagree": 0}, "mean_difference": 4.1, "mean_absolute_difference_as_percent_of_the_mean_size": 4.3, "mean_absolute_difference_in_changes_between_members_as_percent_of_their_mean_size": 1.7}}}, {"quantity": "the path's highest free energy above the separate reactants at 25 °C, in kJ/mol", "methods_and_checks": ["Each cluster is a free molecule, whose name gives the bond that breaks after a dash, or as atoms 1 and 2 of its SMILES, and one step's rate isn't a film's etch rate. The functionals' values are def2-TZVPD single points by PySCF 2.15.1, in SMD water unless another continuum is named, on B3LYP-D4's structures, which a learned potential proposed, and with B3LYP-D4's vibrations. Any CCSD(T) is Psi4 1.11's DLPNO, with MP2's correction to the basis limit and ωB97M-V's solvation. The separate reactants are the cluster alone, and the etchant with its waters, each at 1 mol/L but for water, which is pure. Every method's barrier is along the path whose top is the lowest found by ωB97M-V, though it may start from a minimum beside that path, and every method's highest free energy is on that same path, which needn't be the lowest by the other methods. These calculations missed their check against measurements. ωB97M-V's barriers are 13 kJ/mol (17%) off on average for molecules in water, and order 49 of 53 clearly different pairs rightly, but its differences are about as far off as the measured ones are large. Against films' etch rates it's 27 kJ/mol (30%) off for Si, Ge and their compounds, and 44 (54%) too low for metals' oxides. It orders only 24 of 35 clear pairs of films rightly, and wrongly makes nitride faster than silica in dilute HF, and Ge slower than Si in H₂O₂."], "members": [{"member": "Si(OH)₃–NHSiH₃", "ωB97M-V": 90.4, "PBE0-D3(BJ)": 84.2, "r²SCAN-D4": 73.3, "LC-ωPBE-D3(BJ)": 89.3, "ωB97M-V in C-PCM": 94.4}, {"member": "Si(OH)₃–N(SiH₃)₂", "ωB97M-V": 102.1, "PBE0-D3(BJ)": 97.2, "r²SCAN-D4": 84.8, "LC-ωPBE-D3(BJ)": 101.7, "ωB97M-V in C-PCM": 106.3}], "agreement": {"margin": 4.0, "all methods": {"on_each_member's_sign": {"agree": 2, "disagree": 0}, "on_each_pair's_order": {"agree": 1, "disagree": 0}}, "PBE0-D3(BJ) against ωB97M-V": {"on_each_member's_sign": {"agree": 2, "disagree": 0}, "on_each_pair's_order": {"agree": 1, "disagree": 0}, "mean_difference": -5.55, "mean_absolute_difference_as_percent_of_the_mean_size": 5.8, "mean_absolute_difference_in_changes_between_members_as_percent_of_their_mean_size": 11.1}, "r²SCAN-D4 against ωB97M-V": {"on_each_member's_sign": {"agree": 2, "disagree": 0}, "on_each_pair's_order": {"agree": 1, "disagree": 0}, "mean_difference": -17.2, "mean_absolute_difference_as_percent_of_the_mean_size": 17.9, "mean_absolute_difference_in_changes_between_members_as_percent_of_their_mean_size": 1.7}, "LC-ωPBE-D3(BJ) against ωB97M-V": {"on_each_member's_sign": {"agree": 2, "disagree": 0}, "on_each_pair's_order": {"agree": 1, "disagree": 0}, "mean_difference": -0.75, "mean_absolute_difference_as_percent_of_the_mean_size": 0.8, "mean_absolute_difference_in_changes_between_members_as_percent_of_their_mean_size": 6.0}, "ωB97M-V in C-PCM against ωB97M-V": {"on_each_member's_sign": {"agree": 2, "disagree": 0}, "on_each_pair's_order": {"agree": 1, "disagree": 0}, "mean_difference": 4.1, "mean_absolute_difference_as_percent_of_the_mean_size": 4.3, "mean_absolute_difference_in_changes_between_members_as_percent_of_their_mean_size": 1.7}}}, {"quantity": "the free energy of the whole reaction with the neutral reagent, between separate molecules with no explicit water at 25 °C, in kJ/mol", "methods_and_checks": ["Each cluster is a free molecule, whose name gives the bond that breaks after a dash, or as atoms 1 and 2 of its SMILES, and one step's rate isn't a film's etch rate. The functionals' values are def2-TZVPD single points by PySCF 2.15.1, in SMD water unless another continuum is named, on B3LYP-D4's structures, which a learned potential proposed, and with B3LYP-D4's vibrations. Any CCSD(T) is Psi4 1.11's DLPNO, with MP2's correction to the basis limit and ωB97M-V's solvation. The separate reactants are the cluster alone, and the etchant with its waters, each at 1 mol/L but for water, which is pure.", "Against eight measured equilibria, ωB97M-V's net reactions are 28 kJ/mol (109%) too favourable for the four in which HF replaces a borate's OH, and 6 (47%) off on average for the rest."], "members": [{"member": "Si(OH)₃–NHSiH₃", "ωB97M-V": -13.7, "PBE0-D3(BJ)": -10.0, "r²SCAN-D4": -18.6, "LC-ωPBE-D3(BJ)": -7.4, "CCSD(T)": -13.6, "ωB97M-V in C-PCM": -18.7}, {"member": "Si(OH)₃–N(SiH₃)₂", "ωB97M-V": -15.9, "PBE0-D3(BJ)": -12.1, "r²SCAN-D4": -21.3, "LC-ωPBE-D3(BJ)": -8.1, "CCSD(T)": -16.7, "ωB97M-V in C-PCM": -19.2}], "agreement": {"margin": 4.0, "all methods": {"on_each_member's_sign": {"agree": 2, "disagree": 0}, "on_each_pair's_order": {"agree": 0, "disagree": 0, "too_close_to_tell": 1}}, "PBE0-D3(BJ) against ωB97M-V": {"on_each_member's_sign": {"agree": 2, "disagree": 0}, "on_each_pair's_order": {"agree": 0, "disagree": 0, "too_close_to_tell": 1}, "mean_difference": 3.75, "mean_absolute_difference_as_percent_of_the_mean_size": 25.3, "mean_absolute_difference_in_changes_between_members_as_percent_of_their_mean_size": null}, "r²SCAN-D4 against ωB97M-V": {"on_each_member's_sign": {"agree": 2, "disagree": 0}, "on_each_pair's_order": {"agree": 0, "disagree": 0, "too_close_to_tell": 1}, "mean_difference": -5.15, "mean_absolute_difference_as_percent_of_the_mean_size": 34.8, "mean_absolute_difference_in_changes_between_members_as_percent_of_their_mean_size": null}, "LC-ωPBE-D3(BJ) against ωB97M-V": {"on_each_member's_sign": {"agree": 2, "disagree": 0}, "on_each_pair's_order": {"agree": 0, "disagree": 0, "too_close_to_tell": 1}, "mean_difference": 7.05, "mean_absolute_difference_as_percent_of_the_mean_size": 47.6, "mean_absolute_difference_in_changes_between_members_as_percent_of_their_mean_size": null}, "CCSD(T) against ωB97M-V": {"on_each_member's_sign": {"agree": 2, "disagree": 0}, "on_each_pair's_order": {"agree": 0, "disagree": 0, "too_close_to_tell": 1}, "mean_difference": -0.35, "mean_absolute_difference_as_percent_of_the_mean_size": 3.0, "mean_absolute_difference_in_changes_between_members_as_percent_of_their_mean_size": null}, "ωB97M-V in C-PCM against ωB97M-V": {"on_each_member's_sign": {"agree": 2, "disagree": 0}, "on_each_pair's_order": {"agree": 0, "disagree": 0, "too_close_to_tell": 1}, "mean_difference": -4.15, "mean_absolute_difference_as_percent_of_the_mean_size": 28.0, "mean_absolute_difference_in_changes_between_members_as_percent_of_their_mean_size": null}}}]}